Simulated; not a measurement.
{"formula": "MgAl2(PO4)2(OH)2·8H2O", "space_group": "P-1", "property": "effective masses", "method": {"name": "r²SCAN without spin–orbit coupling or phonons, as the bare bands' conductivity masses, averaged over each edge's carriers at 300 K", "program": "The DFT code and BoltzTraP2 26.3.1", "known_error": "We have no test on bands as narrow as its holes', whose masses depend strongly on the functional, and whose real carriers often hop as small polarons, while in our tests the electrons' masses of 12 semiconductors were 8% off HSE06's."}, "notes": ["A carrier's mass is the harmonic mean over directions.", "The distance to the next band is the least at one k-point, among the states within 0.1 eV of the edge.", "Coordinates of k are in the reciprocal axes of the conventional cell.", "The remaining notes are on the crystal's structure and ground state.", "The gap in r²SCAN is typically 20 to 30% too narrow, by our tests."], "structure": {"cell": {"a": 5.228, "b": 6.937, "c": 10.152, "alpha": 97.16, "beta": 101.46, "gamma": 110.82}, "sites": [["Mg", "1a", 0, 0, 0], ["Al", "1f", 0.5, 0, 0.5], ["Al", "1h", 0.5, 0.5, 0.5], ["H", "2i", 0.0949, 0.5768, 0.2648], ["H", "2i", 0.0795, 0.6538, 0.8177], ["H", "2i", 0.1679, 0.672, 0.5128], ["H", "2i", 0.1839, 0.393, 0.948], ["H", "2i", 0.3092, 0.9416, 0.2033], ["H", "2i", 0.3294, 0.4077, 0.1], ["H", "2i", 0.312, 0.4963, 0.7225], ["H", "2i", 0.392, 0.3049, 0.6753], ["H", "2i", 0.4653, 0.0056, 0.8796], ["P", "2i", 0.0141, 0.925, 0.6673], ["O", "2i", 0.0785, 0.5101, 0.8051], ["O", "2i", 0.0887, 0.9086, 0.8185], ["O", "2i", 0.1278, 0.2971, 0.4264], ["O", "2i", 0.1833, 0.9545, 0.351], ["O", "2i", 0.2529, 0.3149, 0.0101], ["O", "2i", 0.2918, 0.0462, 0.6295], ["O", "2i", 0.3303, 0.9446, 0.1098], ["O", "2i", 0.3552, 0.7087, 0.4967], ["O", "2i", 0.4568, 0.4612, 0.6854]], "relaxed_in": "r²SCAN", "starting_structure": "a measured one from the Crystallography Open Database"}, "values": {"electron_mass_mₑ": 0.51, "electron_masses_by_direction_mₑ": {"at 22° from [011]": 0.5, "at 34° from [101]": 0.51, "at 17° from [11−1]": 0.53}, "electron_density_of_states_mass_mₑ": 0.51, "effective_density_of_conduction_states_at_300_K_per_cm3": 9.1e+18, "conduction_bottom_at": "Γ", "distance_to_the_next_conduction_band_eV": 1.65, "hole_mass_mₑ": 7.5, "hole_masses_by_direction_mₑ": {"at 4° from a": 3.2, "at 16° from c": 16, "at 7° from the normal to the ac plane": 44}, "hole_density_of_states_mass_mₑ": 7.6, "effective_density_of_valence_states_at_300_K_per_cm3": 5.2e+20, "valence_top_at": "zone-boundary point k = (0, 0.5, −0.5)", "distance_to_the_next_valence_band_eV": 0.17}, "ground_state": {"method": "r²SCAN", "program": "dft", "energy_above_hull_meV_per_atom": 0, "magnetic_order": "none"}, "run_times": {"this_property": ["r²SCAN single point with band energies, 5 runs (41 atoms, 30 k-points): from 12 s (bands at 86 k-points) to 24 s (bands at 320 k-points) on 16 vCPUs (AMD EPYC), summing to 91 s.", "BoltzTraP2, band interpolation and Boltzmann transport (41 atoms, 5 bands, 534 irreducible k-points): 8 s on 4 vCPUs (AMD EPYC).", "Together these used 25 vCPU-minutes."]}}